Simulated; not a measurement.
{"formula": "LiMn3Br8", "space_group": "R-3m", "property": "orbital make-up of the electronic states", "method": {"name": "r²SCAN+U+rVV10 (U = 1.7 eV on Mn), with Löwdin's projections of the states", "program": "our DFT code", "known_error": "In our tests on eleven compounds of Cr to Ni, VASP's U, which acts on other orbitals than our DFT code's, gave the d states 1 to 9 points more of the valence edge, in one made the lowest empty state another band's, and moved the d states' centre up by up to 0.4 eV and the anion's p down by up to 0.6 in the five where those were compared, while another choice of orbitals often changes a share by 10 to 60% of itself."}, "notes": ["Our DFT code projects the states on free atoms' orbitals, made orthogonal by Löwdin's method, and our own script averages over energy, so counts and shares are approximate.", "A shell's centre is the mean energy of the middle 80% of its filled states, over all its element's atoms, and its marks are the means around their 10% and 90% points. Its count includes its share of the bonds, so a formally empty shell has one too.", "Energies are from the Fermi level, and states are counted down to −12 eV, or −17 for Br 4p. A shell may have gaps between its marks, so its centre is a mean and needn't be a level. Weight in a distant band can pull a mark far out, and the centre too.", "The U lowers the filled states of the shell that it acts on and raises the empty ones, so these figures depend on its size.", "Densities of states are of both spins, and are converged to about 5%, except beside narrow peaks and in dips. Those at the Fermi level are averaged over about 0.1 eV, so beside a steep edge they take in its tail.", "The rest of the states lies in shells that aren't named, such as most elements' outer s, or in no orbital, as between the atoms. Most metals' empty p shells aren't projected on, so their neighbours' counts and shares take in part of that weight.", "These states are calculated without spin–orbit coupling, which would split Br 4p.", "The remaining notes are on the crystal's structure and ground state.", "r²SCAN+U+rVV10 can choose the wrong magnetic order, or give one to a crystal that really has none."], "caution": "The crystal's structure or ground state is in some doubt; see the notes after the results.", "values": {"filled_shells": {"Mn 3d": {"electrons_per_atom": 5.2, "centre_eV": -3.57, "lower_mark_eV": -4.4, "upper_mark_eV": -1.4}, "Br 4p": {"electrons_per_atom": 5.5, "centre_eV": -2.23, "lower_mark_eV": -4.1, "upper_mark_eV": -0.7}}, "states_at_the_fermi_level_per_eV_per_atom": 0.73, "mean_states_per_eV_per_atom_in_ranges_from_the_fermi_level": {"−1.5 to 0 eV": 0.76, "−0.3 to 0 eV": 0.61, "0 to 0.3 eV": 0.28, "0 to 1.5 eV": 0.056}, "shares_at_the_fermi_level_percent": {"Br 4p": 77, "Mn 3d": 22, "the rest": 1}, "states_at_the_fermi_level_per_eV_per_atom_of_its_element": {"Mn 3d": 0.64, "Br 4p": 0.85}}, "structure": {"cell": {"a": 7.61, "c": 18.52}, "sites": [["Li", "3a", 0, 0, 0], ["Mn", "9e", 0.5, 0, 0], ["Br", "6c", 0, 0, 0.2482], ["Br", "18h", 0.1634, 0.8366, 0.5868]], "relaxed_in": "r²SCAN+U+rVV10 (U = 1.7 eV on Mn)", "starting_structure": "a calculated one from the Alexandria database"}, "ground_state": {"method": "r²SCAN+U+rVV10", "program": "our DFT code", "energy_above_hull_meV_per_atom": 23, "magnetic_order": "ferromagnetic"}, "notes_on_the_results": {"notes": ["Within 1.5 eV of the Fermi level the density of states, per eV and atom and averaged over about 0.1 eV, is highest (1.33) at −0.90 eV. It stays above half of that from −1.33 to −0.68 eV. Within 1.5 eV of the Fermi level it is lowest (0.000) at the upper end of that range.", "The remaining notes are on the crystal's structure and ground state.", "The electrons with a U may settle in several states, and this is the lowest that a search found in this cell.", "The ground state's Fermi level lies about 0.2 eV below a gap of about 3.1 eV, with 1 hole between them for every 12 atoms.", "The crystal comes out as a metal with its U, which suits insulators: a U favours moments, and an order of charges or orbitals that would open a gap can be missed."]}, "run_times": {"this_property": ["Our DFT code, r²SCAN+U+rVV10 single point with density of states (12 atoms, 6×6×6 k-mesh, 11×11×11 k-mesh for the density of states, spin-polarised): 30 s on 16 vCPUs (AMD EPYC)."]}}